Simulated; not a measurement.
{"formula": "CuPO4", "space_group": "C2/c", "property": "electric field gradients and quadrupole couplings", "method": {"name": "r²SCAN", "program": "dft", "known_error": "In our tests on 74 crystals, 83 quadrupole couplings of various elements lay typically 10% from the measured ones, and within 25% four times in five, though small ones can be far off."}, "notes": ["The gradients are for atoms at rest. Vzz is the tensor's principal value of largest size. A coupling is the size of eQVzz/h, for the isotope's tabulated quadrupole moment Q (Stone, IAEA, INDC(NDS)-0833, 2021). A site's number counts its element's sites in the structure's order.", "The remaining notes are on the crystal's structure and ground state.", "In our tests on oxides and fluorides of Cu or Ag that is beyond divalent, the gap in r²SCAN was typically 45 to 65% narrower than HSE06's, which may itself be too wide."], "caution": "Some of these results are doubtful; see the notes after them.", "structure": {"cell": {"a": 7.458, "b": 5.687, "c": 7.092, "beta": 98.12}, "sites": [["Cu", "4c", 0.25, 0.25, 0], ["P", "4e", 0, 0.0793, 0.25], ["O", "8f", 0.0271, 0.2327, 0.0764], ["O", "8f", 0.1772, 0.0626, 0.7942]], "relaxed_in": "r²SCAN", "starting_structure": "a calculated one from the Alexandria database"}, "values": {"sites": {"Cu": {"Vzz_1e21_V_per_m2": -16.1, "asymmetry": 0.09, "Vzz_axis": "at 84° to its shortest bond (to O)", "isotope": "63Cu", "quadrupole_coupling_size_MHz": 85.9, "highest_NQR_line_MHz": 43.0}, "P": {"Vzz_1e21_V_per_m2": 0.63, "asymmetry": 0.95}, "O1": {"Vzz_1e21_V_per_m2": -11.9, "asymmetry": 0.93, "isotope": "17O", "quadrupole_coupling_size_MHz": 7.35, "highest_NQR_line_MHz": 1.97}, "O2": {"Vzz_1e21_V_per_m2": 11.5, "asymmetry": 0.66, "isotope": "17O", "quadrupole_coupling_size_MHz": 7.13, "highest_NQR_line_MHz": 1.99}}}, "ground_state": {"method": "r²SCAN", "program": "dft", "energy_above_hull_meV_per_atom": 73, "magnetic_order": "none"}, "notes_on_the_results": {"notes": ["Among the atoms of Cu, Vzz lies along 2 different directions.", "By Löwdin's projections, Cu's d orbitals hold 9.10 electrons, and dxy + dx²−y² − (dxz + dyz)/2 − dz² is −0.75, with z along the axis of Vzz. These counts move charge from anions to cations, so they compare only between sites with like neighbours, and to about 0.03 electron. A positive imbalance makes Vzz more positive, but uneven p orbitals, which aren't counted, often outweigh it.", "Where the asymmetry is near 1, Vzz's sign and axis say little."]}, "run_times": {"this_property": ["r²SCAN single point with electric field gradients (12 atoms, 256 k-points): 20 s on 4 vCPUs (Intel Xeon).", "r²SCAN single point (12 atoms, 256 k-points): 27 s on 4 vCPUs (Intel Xeon).", "Together these used 3.1 vCPU-minutes."]}}